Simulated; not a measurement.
{"material": "Sn on InAlAs₂(110)", "family": "semiconductors under one contact", "design": {"semiconductor": "InAlAs2", "face": "(110)", "contact": "Sn"}, "name": "Sn on InAlAs₂(110)", "semiconductor": "InAlAs2", "semiconductor_face": "(110)", "contact": "Sn", "contact_structure": "white tin", "contact_space_group": "I4_1/amd", "spin": "none, so any magnetic order is left out", "terminating_element": null, "segregated_element": null, "method": "Periodic cells of alternating semiconductor and contact, each with two interfaces and its own orientation of the contact, which takes the strain. The learned potential PET-MAD chose each cell's endings and arrangement. Our DFT code then relaxed all but the semiconductor's middle in r²SCAN (PAW, 480 eV). A barrier joins r²SCAN's Fermi level to the bulk's HSE06 band edges through the electrostatic potential in that middle, with spin–orbit coupling in the valence edge. It and the interface energy are means of the cell's two interfaces. The interface energy is against the bulk semiconductor and the strained contact, whose strain energy is the learned potential's, at the chemical potentials given, which are in the middle of any range that is left free, and against the pure element for any added atoms. That with no reservoir has each cell at the potentials that favour it least, of those that the two crystals allow with the difference between the two mixed elements held as given. A relaxation has settled once its forces are under 0.12 eV/Å and the next step promises under 0.03 eV, or once they are under 0.35 eV/Å and two steps have gained under 0.03 eV.", "check_against_measurements": {"summary": "The calculated electron barriers were compared with 84 published values, for cleanly laid metals and a few silicides on 16 semiconductors, and their difference between two semiconductors under one contact was 0.42 eV off (root mean square), or 0.38 eV without two partly finished cases. Diamond, SiC, GaN and ZnO were then set aside, as their barriers had been 0.6 to 1.2 eV off in separate checks of changing the contact, and on the other eleven it was 0.30 eV off, against 0.58 eV for predicting none, with barriers that were 0.16 eV too low on average, and nearly 0.4 eV on ZnS, ZnTe and CdTe. The difference between two contacts on one III–V crystal was worse than predicting none, and so was that between two nitrides or other such compounds on Si or Ge. On Ge, counting a later comparison, six of the seven contacts that were calculated under 0.35 eV measure 0.49 to 0.60. The ordered alloys, InAs, GaSb, AlSb, AlP, BP, BAs, BeTe, CdSe, the polar faces of CdS, compound contacts on any of these but Si and Ge, hole barriers, interface energies and the effect of changing the face are unchecked.", "properties": {"electron barrier": {"bar": "missed, with an error in a change of 0.42 eV, against a bar of 0.40 and 1.50 for predicting no change, once two partly finished cases are counted", "least_change_taken_as_resolved": "0.45 eV"}}, "failed": {"a barrier's change between two contacts on one III–V crystal": "an error in a change of 0.22 eV, against a bar of 0.40 and 0.17 for predicting no change", "a barrier's change between two nitrides or other such compounds on Si or Ge": "an error in a change of 0.36 eV, against a bar of 0.40 and 0.26 for predicting no change"}}, "notes": ["arsenic's chemical potential is against its layers as r²SCAN relaxed them, which lie much further apart than in grey arsenic", "every interface is clean and at 0 K; the search lets the outer 3 to 4 Å of each crystal mix, which for a reactive metal can take up most or all of the contact, as that may be only 11 Å thick", "the search is short and can miss the lowest arrangement, and the barriers have no image lowering or band bending", "the k-mesh is shifted to leave out the zone's centre, so states at a band's very edge aren't sampled; a negative barrier means that the Fermi level lies in the band, and its size is rough", "VASP supplied the band edges' small steps from the k-mesh to the true extrema, and the spin–orbit shift", "the two mixed elements' chemical potentials differ as the energies of formation of InAs and AlAs do, or as nearly as the contact allows", "InAlAs₂ is an ordered crystal, which stands for the alloy with equal parts"], "caution": "Some of these results are doubtful; see the notes after them.", "electron_barrier_eV": 0.56, "hole_barrier_eV": 0.8, "hse06_band_gap_eV": 1.36, "interface_energy_J_per_m2": 0.44, "interface_energy_with_no_reservoir_J_per_m2": 0.52, "values_are": "means over the cells", "cells_without_a_result": 0, "barrier_standard_error_eV": 0.07, "barrier_standard_error_is": "from the 0.14 eV by which such a contact's cells usually scatter", "chemical_potentials_against_the_elements_eV": {"In": -0.37, "Al": -0.85, "As": -0.37, "Sn": 0.0}, "cells": [{"contact_face": "(100)", "contact_strains_percent": [0.3, -2.2], "area_angstrom2": 73.6, "formula": "Al18As40In20Sn36", "electron_barrier_eV": 0.55, "hole_barrier_eV": 0.81, "interface_energy_J_per_m2": 0.42, "rough_electron_barriers_at_the_semiconductors_upper_and_lower_faces_from_the_field_in_its_middle_eV": [0.45, 0.66], "k_mesh": [4, 2, 1], "largest_force_eV_per_angstrom": 0.087, "relaxation_settled": true, "thickest_mixed_layer_angstrom": 0.2, "contact_atoms": 36, "contact_atoms_over_3.6_angstrom_from_the_semiconductors": 24, "structure_from_the_learned_potential": {"lattice_angstrom": [[0.0, 5.901, 0.0], [-12.467, 0.0, 0.0], [-3.17, -0.37, 42.152]], "species": ["Sn", "Sn", "Sn", "Sn", "Sn", "Sn", "Sn", "Sn", "Sn", "Sn", "Sn", "Sn", "Sn", "Sn", "As", "In", "In", "As", "As", "As", "In", "Al", "As", "As", "Al", "Al", "As", "As", "As", "As", "In", "In", "In", "Al", "Al", "Al", "As", "As", "As", "As", "As", "As", "In", "In", "In", "Al", "As", "Al", "As", "Al", "As", "As", "As", "As", "In", "In", "In", "Al", "As", "Al", "As", "Al", "As", "As", "As", "As", "In", "In", "In", "Al", "As", "Al", "As", "Al", "As", "As", "As", "As", "In", "In", "In", "Al", "As", "Al", "Al", "As", "As", "As", "As", "Sn", "As", "In", "In", "Sn", "Sn", "Sn", "Sn", "Sn", "Sn", "Sn", "Sn", "Sn", "Sn", "Sn", "Sn", "Sn", "Sn", "Sn", "Sn", "Sn", "Sn", "Sn", "Sn", "Sn"], "cartesian_positions_angstrom": [[-0.465, 5.172, -19.973], [-9.782, 5.033, -19.376], [-6.525, 5.033, -19.528], [-3.49, 4.882, -18.639], [-3.597, 1.966, -19.562], [-0.073, 2.173, -19.619], [-6.636, 2.094, -18.888], [-9.695, 2.087, -18.839], [-1.282, 3.388, -17.292], [-8.264, 5.23, -16.107], [-6.493, 1.594, -16.048], [-10.222, 1.436, -16.065], [-0.031, 5.597, -15.764], [-4.176, 5.866, -15.917], [-2.009, 1.457, -15.558], [-10.329, 2.891, -13.606], [-6.271, 2.976, -13.589], [-8.326, 4.572, -13.471], [-4.14, 4.546, -13.539], [-12.424, 4.483, -13.36], [-2.071, 2.943, -13.381], [-8.308, 5.918, -11.424], [-6.222, 1.357, -11.495], [-10.38, 1.355, -11.458], [-4.17, 5.895, -11.442], [-12.438, 5.911, -11.358], [-2.08, 1.307, -11.366], [-8.295, 4.558, -9.356], [-4.164, 4.548, -9.364], [-12.458, 4.541, -9.314], [-10.37, 2.956, -9.368], [-6.234, 2.935, -9.382], [-2.083, 2.958, -9.316], [-8.307, 5.899, -7.27], [-4.164, 5.896, -7.274], [-12.458, 5.909, -7.255], [-6.233, 1.35, -7.287], [-10.38, 1.352, -7.285], [-2.08, 1.336, -7.262], [-8.311, 4.554, -5.194], [-4.156, 4.554, -5.194], [0.0, 4.554, -5.194], [-10.389, 2.951, -5.194], [-6.233, 2.951, -5.194], [-2.078, 2.951, -5.194], [-8.311, 0.0, -3.117], [-10.389, 1.348, -3.117], [-4.156, 0.0, -3.117], [-6.233, 1.348, -3.117], [0.0, 0.0, -3.117], [-2.078, 1.348, -3.117], [-8.311, 4.554, -1.039], [-4.156, 4.554, -1.039], [0.0, 4.554, -1.039], [-10.389, 2.951, -1.039], [-6.233, 2.951, -1.039], [-2.078, 2.951, -1.039], [-8.311, 0.0, 1.039], [-10.389, 1.348, 1.039], [-4.156, 0.0, 1.039], [-6.233, 1.348, 1.039], [0.0, 0.0, 1.039], [-2.078, 1.348, 1.039], [-8.311, 4.554, 3.117], [-4.156, 4.554, 3.117], [0.0, 4.554, 3.117], [-10.389, 2.951, 3.117], [-6.233, 2.951, 3.117], [-2.078, 2.951, 3.117], [-8.311, 0.0, 5.194], [-10.389, 1.348, 5.194], [-4.156, 0.0, 5.194], [-6.233, 1.348, 5.194], [0.0, 0.0, 5.194], [-2.078, 1.348, 5.194], [-4.116, 4.516, 7.212], [-8.362, 4.547, 7.269], [-12.46, 4.558, 7.312], [-6.26, 3.022, 7.194], [-2.035, 2.911, 7.309], [-10.413, 2.892, 7.332], [-4.156, 5.94, 9.188], [-6.255, 1.345, 9.208], [-8.297, 5.84, 9.359], [-0.022, 5.9, 9.402], [-10.376, 1.302, 9.477], [-2.098, 1.389, 9.48], [-4.291, 4.642, 11.252], [-8.17, 4.327, 11.394], [-6.058, 2.708, 11.426], [-12.458, 4.482, 11.448], [-2.174, 3.048, 11.615], [-10.372, 2.856, 11.639], [-5.069, 0.532, 13.154], [-7.8, 5.53, 13.786], [-0.182, 5.65, 13.858], [-10.203, 1.28, 13.986], [-2.467, 1.564, 14.022], [-3.663, 1.802, 16.705], [-9.826, 1.832, 16.783], [-0.48, 4.627, 16.577], [-6.97, 4.547, 16.413], [-6.805, 1.619, 17.198], [-0.45, 1.717, 16.878], [-3.84, 4.74, 16.975], [-9.905, 4.752, 17.364], [-1.963, 4.734, 19.633], [-11.369, 1.705, 19.62], [-5.233, 4.717, 19.623], [-2.065, 1.783, 19.413], [-8.27, 4.656, 19.926], [-5.124, 1.772, 19.998], [-11.488, 4.65, 20.098], [-8.294, 1.709, 19.912]]}, "structure_relaxed_in_r2scan": {"lattice_angstrom": [[0.0, 5.901, 0.0], [-12.467, 0.0, 0.0], [-3.127, -0.565, 41.936]], "species": ["Sn", "Sn", "Sn", "Sn", "Sn", "Sn", "Sn", "Sn", "Sn", "Sn", "Sn", "Sn", "Sn", "Sn", "As", "In", "In", "As", "As", "As", "In", "Al", "As", "As", "Al", "Al", "As", "As", "As", "As", "In", "In", "In", "Al", "Al", "Al", "As", "As", "As", "As", "As", "As", "In", "In", "In", "Al", "As", "Al", "As", "Al", "As", "As", "As", "As", "In", "In", "In", "Al", "As", "Al", "As", "Al", "As", "As", "As", "As", "In", "In", "In", "Al", "As", "Al", "As", "Al", "As", "As", "As", "As", "In", "In", "In", "Al", "As", "Al", "Al", "As", "As", "As", "As", "Sn", "As", "In", "In", "Sn", "Sn", "Sn", "Sn", "Sn", "Sn", "Sn", "Sn", "Sn", "Sn", "Sn", "Sn", "Sn", "Sn", "Sn", "Sn", "Sn", "Sn", "Sn", "Sn", "Sn"], "cartesian_positions_angstrom": [[-0.635, 5.374, -19.826], [-10.152, 5.322, -19.395], [-6.441, 5.157, -19.442], [-3.561, 5.042, -18.54], [-3.726, 2.119, -19.406], [0.059, 2.383, -19.668], [-6.652, 2.215, -18.784], [-9.692, 2.394, -18.657], [-1.419, 3.29, -17.336], [-8.187, 5.104, -16.171], [-6.556, 1.59, -15.991], [-10.17, 1.28, -16.054], [-0.047, 5.502, -15.842], [-4.184, 5.969, -15.838], [-1.947, 1.426, -15.51], [-10.312, 2.817, -13.645], [-6.259, 2.977, -13.563], [-8.333, 4.547, -13.493], [-4.12, 4.526, -13.534], [-12.374, 4.457, -13.388], [-2.024, 2.946, -13.369], [-8.304, 5.895, -11.437], [-6.212, 1.334, -11.494], [-10.366, 1.344, -11.451], [-4.152, 5.882, -11.447], [-12.417, 5.894, -11.385], [-2.061, 1.291, -11.368], [-8.284, 4.545, -9.357], [-4.152, 4.534, -9.363], [-12.449, 4.534, -9.324], [-10.363, 2.949, -9.377], [-6.221, 2.921, -9.392], [-2.067, 2.944, -9.327], [-8.3, 5.895, -7.279], [-4.156, 5.892, -7.282], [-12.45, 5.904, -7.267], [-6.227, 1.35, -7.283], [-10.374, 1.352, -7.282], [-2.073, 1.336, -7.26], [-8.311, 4.554, -5.194], [-4.156, 4.554, -5.194], [0.0, 4.554, -5.194], [-10.389, 2.951, -5.194], [-6.233, 2.951, -5.194], [-2.078, 2.951, -5.194], [-8.311, 0.0, -3.117], [-10.389, 1.348, -3.117], [-4.156, 0.0, -3.117], [-6.233, 1.348, -3.117], [0.0, 0.0, -3.117], [-2.078, 1.348, -3.117], [-8.311, 4.554, -1.039], [-4.156, 4.554, -1.039], [0.0, 4.554, -1.039], [-10.389, 2.951, -1.039], [-6.233, 2.951, -1.039], [-2.078, 2.951, -1.039], [-8.311, 0.0, 1.039], [-10.389, 1.348, 1.039], [-4.156, 0.0, 1.039], [-6.233, 1.348, 1.039], [0.0, 0.0, 1.039], [-2.078, 1.348, 1.039], [-8.311, 4.554, 3.117], [-4.156, 4.554, 3.117], [0.0, 4.554, 3.117], [-10.389, 2.951, 3.117], [-6.233, 2.951, 3.117], [-2.078, 2.951, 3.117], [-8.311, 0.0, 5.194], [-10.389, 1.348, 5.194], [-4.156, 0.0, 5.194], [-6.233, 1.348, 5.194], [0.0, 0.0, 5.194], [-2.078, 1.348, 5.194], [-4.124, 4.518, 7.217], [-8.35, 4.545, 7.26], [-12.455, 4.554, 7.297], [-6.253, 3.0, 7.224], [-2.041, 2.915, 7.319], [-10.399, 2.893, 7.345], [-4.15, 5.915, 9.226], [-6.237, 1.337, 9.241], [-8.292, 5.835, 9.361], [-0.012, 5.908, 9.386], [-10.37, 1.31, 9.485], [-2.093, 1.385, 9.471], [-4.254, 4.657, 11.313], [-8.195, 4.282, 11.35], [-6.042, 2.72, 11.476], [-12.444, 4.521, 11.434], [-2.14, 3.05, 11.6], [-10.415, 2.844, 11.676], [-5.032, 0.557, 13.246], [-7.838, 5.672, 13.595], [-0.255, 5.462, 13.973], [-10.313, 1.234, 14.026], [-2.316, 1.613, 14.065], [-3.735, 1.859, 16.632], [-9.792, 1.75, 16.828], [-0.256, 4.696, 16.865], [-7.099, 4.374, 16.026], [-6.723, 1.505, 17.025], [-0.353, 1.808, 16.503], [-4.308, 4.803, 16.789], [-9.742, 4.675, 17.328], [-1.991, 4.74, 19.442], [-11.408, 1.686, 19.477], [-5.26, 4.76, 19.543], [-2.009, 1.77, 19.064], [-8.197, 4.645, 19.837], [-5.151, 1.806, 20.073], [-11.484, 4.657, 20.095], [-8.233, 1.693, 19.704]]}}, {"contact_face": "(101)", "contact_strains_percent": [0.3, -6.8], "area_angstrom2": 73.6, "formula": "Al18As40In19Sn37", "electron_barrier_eV": 0.44, "hole_barrier_eV": 0.92, "interface_energy_J_per_m2": 0.4, "rough_electron_barriers_at_the_semiconductors_upper_and_lower_faces_from_the_field_in_its_middle_eV": [0.36, 0.52], "k_mesh": [4, 2, 1], "largest_force_eV_per_angstrom": 0.076, "relaxation_settled": true, "thickest_mixed_layer_angstrom": 1.7, "contact_atoms": 37, "contact_atoms_over_3.6_angstrom_from_the_semiconductors": 25, "structure_from_the_learned_potential": {"lattice_angstrom": [[0.0, 5.901, 0.0], [-12.467, 0.0, 0.0], [-2.03, -1.014, 41.84]], "species": ["Sn", "Sn", "Sn", "Sn", "Sn", "Sn", "Sn", "Sn", "Sn", "As", "In", "Sn", "As", "As", "As", "In", "As", "Al", "Al", "Al", "As", "As", "As", "As", "As", "In", "In", "In", "Al", "Al", "Al", "As", "As", "As", "As", "As", "As", "In", "In", "In", "Al", "As", "Al", "As", "Al", "As", "As", "As", "As", "In", "In", "In", "Al", "As", "Al", "As", "Al", "As", "As", "As", "As", "In", "In", "In", "Al", "As", "Al", "As", "Al", "As", "As", "As", "As", "In", "In", "In", "Al", "Al", "As", "Al", "As", "As", "As", "As", "Sn", "As", "In", "In", "Sn", "Sn", "Sn", "Sn", "Sn", "Sn", "Sn", "Sn", "Sn", "Sn", "Sn", "Sn", "Sn", "Sn", "Sn", "Sn", "Sn", "Sn", "Sn", "Sn", "Sn", "Sn", "Sn", "Sn", "Sn", "Sn"], "cartesian_positions_angstrom": [[-11.607, 5.802, -19.345], [-8.251, 2.813, -19.121], [-5.32, 5.704, -18.671], [-2.2, 2.762, -18.659], [-10.241, 3.563, -17.007], [-2.235, 1.536, -16.037], [-8.22, 5.582, -15.932], [-12.344, 5.651, -15.958], [-4.94, 0.46, -15.628], [-10.286, 1.394, -15.481], [-2.072, 3.05, -13.671], [-6.114, 2.701, -13.753], [-4.268, 4.611, -13.55], [-8.199, 4.398, -13.44], [-12.42, 4.574, -13.45], [-10.38, 2.922, -13.327], [-2.108, 1.397, -11.547], [-0.035, 5.928, -11.401], [-8.246, 5.852, -11.406], [-4.166, 5.912, -11.426], [-6.221, 1.39, -11.439], [-10.358, 1.257, -11.348], [-0.014, 4.539, -9.354], [-4.135, 4.567, -9.357], [-8.302, 4.55, -9.319], [-2.084, 2.924, -9.395], [-10.386, 2.948, -9.324], [-6.217, 2.984, -9.332], [-0.009, 5.89, -7.271], [-4.145, 5.902, -7.264], [-8.308, 5.913, -7.253], [-2.076, 1.351, -7.29], [-6.224, 1.346, -7.282], [-10.396, 1.339, -7.261], [-8.311, 4.554, -5.194], [-4.156, 4.554, -5.194], [0.0, 4.554, -5.194], [-10.389, 2.951, -5.194], [-6.233, 2.951, -5.194], [-2.078, 2.951, -5.194], [-8.311, 0.0, -3.117], [-10.389, 1.348, -3.117], [-4.156, 0.0, -3.117], [-6.233, 1.348, -3.117], [0.0, 0.0, -3.117], [-2.078, 1.348, -3.117], [-8.311, 4.554, -1.039], [-4.156, 4.554, -1.039], [0.0, 4.554, -1.039], [-10.389, 2.951, -1.039], [-6.233, 2.951, -1.039], [-2.078, 2.951, -1.039], [-8.311, 0.0, 1.039], [-10.389, 1.348, 1.039], [-4.156, 0.0, 1.039], [-6.233, 1.348, 1.039], [0.0, 0.0, 1.039], [-2.078, 1.348, 1.039], [-8.311, 4.554, 3.117], [-4.156, 4.554, 3.117], [0.0, 4.554, 3.117], [-10.389, 2.951, 3.117], [-6.233, 2.951, 3.117], [-2.078, 2.951, 3.117], [-8.311, 0.0, 5.194], [-10.389, 1.348, 5.194], [-4.156, 0.0, 5.194], [-6.233, 1.348, 5.194], [0.0, 0.0, 5.194], [-2.078, 1.348, 5.194], [-4.145, 4.533, 7.249], [-8.332, 4.546, 7.269], [-12.464, 4.541, 7.278], [-6.246, 2.978, 7.24], [-2.063, 2.927, 7.29], [-10.403, 2.923, 7.293], [-4.154, 5.909, 9.275], [-8.333, 5.906, 9.32], [-6.244, 1.354, 9.335], [-12.472, 5.881, 9.351], [-2.08, 1.325, 9.398], [-10.4, 1.335, 9.41], [-4.181, 4.502, 11.284], [-8.282, 4.459, 11.339], [-6.204, 2.869, 11.49], [-0.025, 4.478, 11.383], [-2.103, 2.89, 11.522], [-10.411, 2.874, 11.564], [-4.217, 5.471, 13.811], [-0.134, 5.52, 13.845], [-8.185, 5.539, 13.799], [-10.399, 1.364, 13.932], [-6.182, 1.655, 14.049], [-2.195, 1.597, 14.025], [-0.992, 4.702, 16.57], [-4.183, 1.845, 16.496], [-10.415, 1.906, 16.726], [-7.358, 4.645, 16.456], [-0.979, 1.784, 16.827], [-4.228, 4.755, 16.729], [-7.367, 1.73, 17.023], [-10.34, 4.837, 17.174], [-2.662, 1.794, 19.351], [-5.833, 4.724, 19.782], [-8.887, 1.804, 19.858], [-12.115, 4.76, 19.66], [-11.967, 1.812, 20.059], [-2.703, 4.744, 19.714], [-5.721, 1.776, 19.612], [-8.86, 4.751, 19.83], [-1.345, 1.811, 22.435], [-4.35, 4.713, 22.442], [-7.204, 1.742, 22.455], [-10.409, 4.77, 22.436]]}, "structure_relaxed_in_r2scan": {"lattice_angstrom": [[0.0, 5.901, 0.0], [-12.467, 0.0, 0.0], [-2.152, -1.117, 41.737]], "species": ["Sn", "Sn", "Sn", "Sn", "Sn", "Sn", "Sn", "Sn", "Sn", "As", "In", "Sn", "As", "As", "As", "In", "As", "Al", "Al", "Al", "As", "As", "As", "As", "As", "In", "In", "In", "Al", "Al", "Al", "As", "As", "As", "As", "As", "As", "In", "In", "In", "Al", "As", "Al", "As", "Al", "As", "As", "As", "As", "In", "In", "In", "Al", "As", "Al", "As", "Al", "As", "As", "As", "As", "In", "In", "In", "Al", "As", "Al", "As", "Al", "As", "As", "As", "As", "In", "In", "In", "Al", "Al", "As", "Al", "As", "As", "As", "As", "Sn", "As", "In", "In", "Sn", "Sn", "Sn", "Sn", "Sn", "Sn", "Sn", "Sn", "Sn", "Sn", "Sn", "Sn", "Sn", "Sn", "Sn", "Sn", "Sn", "Sn", "Sn", "Sn", "Sn", "Sn", "Sn", "Sn", "Sn", "Sn"], "cartesian_positions_angstrom": [[-11.664, 5.866, -19.344], [-7.988, 2.835, -18.829], [-5.365, 5.718, -18.519], [-2.113, 2.925, -18.567], [-10.248, 3.522, -17.021], [-2.239, 1.513, -16.051], [-8.284, 5.606, -15.957], [-12.352, 5.609, -16.03], [-4.905, 0.441, -15.605], [-10.343, 1.384, -15.479], [-2.062, 3.02, -13.689], [-6.159, 2.714, -13.77], [-4.257, 4.585, -13.549], [-8.242, 4.414, -13.462], [-12.437, 4.582, -13.47], [-10.414, 2.919, -13.346], [-2.118, 1.39, -11.546], [-0.043, 5.927, -11.418], [-8.263, 5.853, -11.42], [-4.179, 5.899, -11.442], [-6.233, 1.384, -11.45], [-10.374, 1.267, -11.346], [-0.023, 4.542, -9.356], [-4.146, 4.565, -9.357], [-8.308, 4.551, -9.322], [-2.092, 2.927, -9.412], [-10.391, 2.953, -9.336], [-6.225, 2.976, -9.357], [-0.013, 5.895, -7.279], [-4.149, 5.905, -7.274], [-8.31, 5.915, -7.263], [-2.08, 1.36, -7.292], [-6.227, 1.355, -7.285], [-10.398, 1.347, -7.262], [-8.311, 4.554, -5.194], [-4.156, 4.554, -5.194], [0.0, 4.554, -5.194], [-10.389, 2.951, -5.194], [-6.233, 2.951, -5.194], [-2.078, 2.951, -5.194], [-8.311, 0.0, -3.117], [-10.389, 1.348, -3.117], [-4.156, 0.0, -3.117], [-6.233, 1.348, -3.117], [0.0, 0.0, -3.117], [-2.078, 1.348, -3.117], [-8.311, 4.554, -1.039], [-4.156, 4.554, -1.039], [0.0, 4.554, -1.039], [-10.389, 2.951, -1.039], [-6.233, 2.951, -1.039], [-2.078, 2.951, -1.039], [-8.311, 0.0, 1.039], [-10.389, 1.348, 1.039], [-4.156, 0.0, 1.039], [-6.233, 1.348, 1.039], [0.0, 0.0, 1.039], [-2.078, 1.348, 1.039], [-8.311, 4.554, 3.117], [-4.156, 4.554, 3.117], [0.0, 4.554, 3.117], [-10.389, 2.951, 3.117], [-6.233, 2.951, 3.117], [-2.078, 2.951, 3.117], [-8.311, 0.0, 5.194], [-10.389, 1.348, 5.194], [-4.156, 0.0, 5.194], [-6.233, 1.348, 5.194], [0.0, 0.0, 5.194], [-2.078, 1.348, 5.194], [-4.144, 4.538, 7.239], [-8.333, 4.555, 7.263], [-12.462, 4.553, 7.282], [-6.246, 2.981, 7.249], [-2.058, 2.933, 7.302], [-10.402, 2.924, 7.308], [-4.142, 5.928, 9.264], [-8.331, 5.918, 9.321], [-6.236, 1.361, 9.324], [-12.471, 5.893, 9.37], [-2.073, 1.348, 9.408], [-10.402, 1.354, 9.431], [-4.151, 4.551, 11.279], [-8.291, 4.461, 11.317], [-6.173, 2.906, 11.472], [-0.04, 4.519, 11.424], [-2.104, 2.904, 11.551], [-10.437, 2.901, 11.594], [-4.196, 5.459, 13.839], [-0.186, 5.48, 13.955], [-8.185, 5.653, 13.709], [-10.469, 1.37, 13.96], [-6.143, 1.708, 14.052], [-2.203, 1.665, 14.109], [-1.068, 4.682, 16.738], [-4.177, 1.799, 16.514], [-10.355, 1.87, 16.768], [-7.342, 4.536, 16.233], [-0.875, 1.759, 16.82], [-4.308, 4.726, 16.768], [-7.362, 1.626, 16.989], [-10.193, 4.785, 17.166], [-2.68, 1.758, 19.215], [-5.861, 4.695, 19.722], [-8.786, 1.737, 19.94], [-12.146, 4.732, 19.57], [-11.832, 1.77, 20.146], [-2.817, 4.71, 19.696], [-5.706, 1.759, 19.541], [-8.87, 4.696, 19.77], [-1.437, 1.785, 22.279], [-4.54, 4.764, 22.429], [-7.168, 1.642, 22.499], [-10.464, 4.689, 22.318]]}}, {"contact_face": "(100)", "contact_strains_percent": [4.4, 0.3], "area_angstrom2": 98.1, "formula": "Al24As54In29Sn46", "electron_barrier_eV": 0.62, "hole_barrier_eV": 0.74, "interface_energy_J_per_m2": 0.49, "k_mesh": [4, 2, 1], "largest_force_eV_per_angstrom": 0.065, "relaxation_settled": true, "thickest_mixed_layer_angstrom": 2.5, "contact_atoms": 46, "contact_atoms_over_3.6_angstrom_from_the_semiconductors": 26, "structure_from_the_learned_potential": {"lattice_angstrom": [[0.0, 5.901, 0.0], [-16.622, 0.0, 0.0], [3.585, -2.331, 42.49]], "species": ["Sn", "Sn", "Sn", "Sn", "Sn", "Sn", "Sn", "Sn", "Sn", "Sn", "Sn", "Sn", "Sn", "Sn", "Sn", "Sn", "Sn", "Sn", "As", "In", "In", "As", "As", "In", "In", "As", "As", "As", "Al", "Al", "Al", "As", "As", "Al", "As", "As", "As", "As", "As", "In", "In", "In", "In", "Al", "Al", "Al", "Al", "As", "As", "As", "As", "As", "As", "As", "As", "In", "In", "In", "In", "Al", "As", "Al", "As", "Al", "As", "Al", "As", "As", "As", "As", "As", "In", "In", "In", "In", "Al", "As", "Al", "As", "Al", "As", "Al", "As", "As", "As", "As", "As", "In", "In", "In", "In", "Al", "As", "Al", "As", "Al", "As", "Al", "As", "As", "As", "As", "As", "In", "In", "In", "In", "Al", "Al", "Al", "As", "Al", "As", "As", "As", "As", "As", "In", "As", "As", "In", "In", "In", "As", "Sn", "Sn", "Sn", "Sn", "Sn", "Sn", "Sn", "Sn", "In", "Sn", "Sn", "Sn", "Sn", "Sn", "Sn", "Sn", "Sn", "Sn", "Sn", "Sn", "Sn", "Sn", "Sn", "Sn", "Sn", "Sn", "Sn", "Sn", "Sn"], "cartesian_positions_angstrom": [[-13.436, 0.466, -19.707], [-10.562, 5.193, -19.629], [-16.645, 1.69, -19.66], [-6.418, 4.879, -19.601], [-3.414, 4.951, -19.306], [-5.703, 1.81, -19.163], [-2.79, 2.071, -18.687], [-10.605, 2.279, -18.668], [-15.89, 4.53, -18.75], [-7.977, 3.368, -17.601], [-13.352, 3.362, -17.654], [-4.164, 5.333, -16.112], [-6.131, 1.567, -16.048], [-10.442, 1.388, -15.915], [-2.241, 1.512, -15.948], [-16.535, 5.814, -16.05], [-8.225, 5.58, -15.74], [-12.607, 5.516, -15.756], [-14.427, 1.542, -15.789], [-2.076, 3.033, -13.586], [-10.39, 2.907, -13.548], [-16.563, 4.585, -13.591], [-4.168, 4.595, -13.478], [-6.152, 2.898, -13.539], [-14.567, 2.878, -13.499], [-8.275, 4.452, -13.359], [-12.493, 4.473, -13.334], [-2.054, 1.377, -11.51], [-0.005, 5.895, -11.466], [-4.133, 5.929, -11.422], [-8.302, 5.903, -11.372], [-6.224, 1.335, -11.431], [-10.383, 1.333, -11.432], [-12.464, 5.911, -11.346], [-14.555, 1.322, -11.409], [-4.129, 4.556, -9.36], [-0.01, 4.557, -9.378], [-8.303, 4.547, -9.319], [-12.464, 4.536, -9.311], [-2.069, 2.932, -9.382], [-6.215, 2.963, -9.362], [-10.378, 2.946, -9.349], [-14.56, 2.958, -9.343], [-4.147, 5.897, -7.273], [-0.003, 5.896, -7.278], [-8.304, 5.908, -7.257], [-12.468, 5.907, -7.254], [-2.073, 1.35, -7.287], [-6.222, 1.351, -7.286], [-10.386, 1.344, -7.274], [-14.55, 1.345, -7.276], [-12.467, 4.554, -5.194], [-8.311, 4.554, -5.194], [-4.156, 4.554, -5.194], [0.0, 4.554, -5.194], [-14.545, 2.951, -5.194], [-10.389, 2.951, -5.194], [-6.233, 2.951, -5.194], [-2.078, 2.951, -5.194], [-12.467, 0.0, -3.117], [-14.545, 1.348, -3.117], [-8.311, 0.0, -3.117], [-10.389, 1.348, -3.117], [-4.156, 0.0, -3.117], [-6.233, 1.348, -3.117], [0.0, 0.0, -3.117], [-2.078, 1.348, -3.117], [-12.467, 4.554, -1.039], [-8.311, 4.554, -1.039], [-4.156, 4.554, -1.039], [0.0, 4.554, -1.039], [-14.545, 2.951, -1.039], [-10.389, 2.951, -1.039], [-6.233, 2.951, -1.039], [-2.078, 2.951, -1.039], [-12.467, 0.0, 1.039], [-14.545, 1.348, 1.039], [-8.311, 0.0, 1.039], [-10.389, 1.348, 1.039], [-4.156, 0.0, 1.039], [-6.233, 1.348, 1.039], [0.0, 0.0, 1.039], [-2.078, 1.348, 1.039], [-12.467, 4.554, 3.117], [-8.311, 4.554, 3.117], [-4.156, 4.554, 3.117], [0.0, 4.554, 3.117], [-14.545, 2.951, 3.117], [-10.389, 2.951, 3.117], [-6.233, 2.951, 3.117], [-2.078, 2.951, 3.117], [-12.467, 0.0, 5.194], [-14.545, 1.348, 5.194], [-8.311, 0.0, 5.194], [-10.389, 1.348, 5.194], [-4.156, 0.0, 5.194], [-6.233, 1.348, 5.194], [0.0, 0.0, 5.194], [-2.078, 1.348, 5.194], [-0.026, 4.53, 7.241], [-12.443, 4.532, 7.246], [-8.304, 4.556, 7.281], [-4.17, 4.559, 7.29], [-14.545, 2.974, 7.233], [-2.11, 2.938, 7.285], [-6.237, 2.931, 7.306], [-10.368, 2.93, 7.295], [-0.029, 5.905, 9.277], [-12.453, 5.898, 9.291], [-8.321, 5.909, 9.351], [-14.551, 1.287, 9.237], [-4.164, 5.917, 9.363], [-2.088, 1.356, 9.399], [-6.24, 1.358, 9.437], [-10.395, 1.352, 9.412], [-8.352, 4.466, 11.358], [-16.598, 4.526, 11.301], [-14.551, 2.897, 11.252], [-12.512, 4.525, 11.327], [-4.111, 4.529, 11.411], [-2.031, 2.921, 11.527], [-6.209, 2.943, 11.568], [-10.472, 2.891, 11.57], [-14.576, 1.456, 13.465], [-8.433, 5.672, 13.704], [-16.511, 5.579, 13.771], [-12.771, 5.435, 13.846], [-4.06, 5.63, 13.849], [-6.247, 1.504, 13.995], [-10.66, 1.451, 14.031], [-1.983, 1.654, 14.064], [-14.775, 3.488, 15.223], [-8.275, 3.753, 15.752], [-3.515, 3.804, 16.05], [-10.494, 2.249, 16.822], [-0.857, 2.444, 16.767], [-5.919, 2.346, 16.787], [-13.232, 2.81, 17.732], [-13.715, 5.776, 17.688], [-16.727, 5.447, 17.457], [-6.514, 5.504, 17.688], [-9.693, 5.526, 17.853], [-3.297, 6.25, 17.759], [-1.359, 2.488, 20.098], [-4.843, 2.615, 20.728], [-8.59, 2.675, 20.25], [-11.643, 2.534, 20.637], [-14.932, 2.635, 20.535], [-15.103, 5.588, 20.353], [-1.594, 5.425, 20.167], [-4.968, 5.541, 20.271], [-8.101, 5.647, 20.416], [-11.789, 5.484, 20.04]]}, "structure_relaxed_in_r2scan": {"lattice_angstrom": [[0.0, 5.901, 0.0], [-16.622, 0.0, 0.0], [4.146, -1.916, 42.287]], "species": ["Sn", "Sn", "Sn", "Sn", "Sn", "Sn", "Sn", "Sn", "Sn", "Sn", "Sn", "Sn", "Sn", "Sn", "Sn", "Sn", "Sn", "Sn", "As", "In", "In", "As", "As", "In", "In", "As", "As", "As", "Al", "Al", "Al", "As", "As", "Al", "As", "As", "As", "As", "As", "In", "In", "In", "In", "Al", "Al", "Al", "Al", "As", "As", "As", "As", "As", "As", "As", "As", "In", "In", "In", "In", "Al", "As", "Al", "As", "Al", "As", "Al", "As", "As", "As", "As", "As", "In", "In", "In", "In", "Al", "As", "Al", "As", "Al", "As", "Al", "As", "As", "As", "As", "As", "In", "In", "In", "In", "Al", "As", "Al", "As", "Al", "As", "Al", "As", "As", "As", "As", "As", "In", "In", "In", "In", "Al", "Al", "Al", "As", "Al", "As", "As", "As", "As", "As", "In", "As", "As", "In", "In", "In", "As", "Sn", "Sn", "Sn", "Sn", "Sn", "Sn", "Sn", "Sn", "In", "Sn", "Sn", "Sn", "Sn", "Sn", "Sn", "Sn", "Sn", "Sn", "Sn", "Sn", "Sn", "Sn", "Sn", "Sn", "Sn", "Sn", "Sn", "Sn", "Sn"], "cartesian_positions_angstrom": [[-13.276, 0.573, -19.69], [-10.976, 4.72, -20.338], [-16.244, 1.638, -19.64], [-6.692, 4.698, -19.671], [-3.827, 4.745, -19.041], [-5.55, 1.674, -19.124], [-2.592, 1.924, -18.942], [-10.625, 2.134, -18.715], [-15.749, 4.454, -18.448], [-8.089, 3.38, -17.501], [-13.204, 3.376, -17.53], [-4.069, 5.577, -16.086], [-6.224, 1.611, -16.074], [-10.412, 1.408, -15.905], [-2.162, 1.748, -16.108], [-16.568, 5.924, -15.986], [-8.229, 5.572, -15.7], [-12.593, 5.566, -15.699], [-14.404, 1.592, -15.772], [-2.078, 3.062, -13.619], [-10.368, 2.922, -13.539], [-16.559, 4.609, -13.576], [-4.186, 4.61, -13.522], [-6.167, 2.895, -13.564], [-14.547, 2.907, -13.486], [-8.267, 4.463, -13.316], [-12.468, 4.483, -13.3], [-2.054, 1.401, -11.54], [0.0, 5.923, -11.462], [-4.131, 5.942, -11.446], [-8.289, 5.926, -11.354], [-6.21, 1.358, -11.436], [-10.375, 1.349, -11.423], [-12.454, 5.932, -11.33], [-14.546, 1.343, -11.402], [-4.123, 4.574, -9.372], [-0.011, 4.572, -9.377], [-8.294, 4.556, -9.309], [-12.46, 4.549, -9.298], [-2.067, 2.943, -9.4], [-6.203, 2.975, -9.367], [-10.372, 2.962, -9.35], [-14.556, 2.977, -9.345], [-4.144, 5.904, -7.277], [-0.004, 5.905, -7.278], [-8.298, 5.916, -7.253], [-12.463, 5.916, -7.25], [-2.073, 1.363, -7.295], [-6.217, 1.362, -7.285], [-10.381, 1.355, -7.273], [-14.549, 1.356, -7.278], [-12.467, 4.554, -5.194], [-8.311, 4.554, -5.194], [-4.156, 4.554, -5.194], [0.0, 4.554, -5.194], [-14.545, 2.951, -5.194], [-10.389, 2.951, -5.194], [-6.233, 2.951, -5.194], [-2.078, 2.951, -5.194], [-12.467, 0.0, -3.117], [-14.545, 1.348, -3.117], [-8.311, 0.0, -3.117], [-10.389, 1.348, -3.117], [-4.156, 0.0, -3.117], [-6.233, 1.348, -3.117], [0.0, 0.0, -3.117], [-2.078, 1.348, -3.117], [-12.467, 4.554, -1.039], [-8.311, 4.554, -1.039], [-4.156, 4.554, -1.039], [0.0, 4.554, -1.039], [-14.545, 2.951, -1.039], [-10.389, 2.951, -1.039], [-6.233, 2.951, -1.039], [-2.078, 2.951, -1.039], [-12.467, 0.0, 1.039], [-14.545, 1.348, 1.039], [-8.311, 0.0, 1.039], [-10.389, 1.348, 1.039], [-4.156, 0.0, 1.039], [-6.233, 1.348, 1.039], [0.0, 0.0, 1.039], [-2.078, 1.348, 1.039], [-12.467, 4.554, 3.117], [-8.311, 4.554, 3.117], [-4.156, 4.554, 3.117], [0.0, 4.554, 3.117], [-14.545, 2.951, 3.117], [-10.389, 2.951, 3.117], [-6.233, 2.951, 3.117], [-2.078, 2.951, 3.117], [-12.467, 0.0, 5.194], [-14.545, 1.348, 5.194], [-8.311, 0.0, 5.194], [-10.389, 1.348, 5.194], [-4.156, 0.0, 5.194], [-6.233, 1.348, 5.194], [0.0, 0.0, 5.194], [-2.078, 1.348, 5.194], [-0.011, 4.509, 7.222], [-12.428, 4.517, 7.241], [-8.3, 4.544, 7.288], [-4.165, 4.538, 7.282], [-14.526, 2.958, 7.25], [-2.098, 2.926, 7.295], [-6.235, 2.914, 7.321], [-10.356, 2.911, 7.314], [-0.006, 5.877, 9.257], [-12.426, 5.854, 9.307], [-8.313, 5.876, 9.386], [-14.522, 1.248, 9.232], [-4.143, 5.881, 9.369], [-2.069, 1.32, 9.381], [-6.226, 1.316, 9.433], [-10.381, 1.33, 9.426], [-8.339, 4.433, 11.412], [-16.564, 4.421, 11.229], [-14.466, 2.852, 11.252], [-12.469, 4.515, 11.369], [-4.077, 4.445, 11.399], [-2.002, 2.828, 11.548], [-6.205, 2.909, 11.55], [-10.45, 2.854, 11.603], [-14.476, 1.437, 13.474], [-8.353, 5.571, 13.817], [-16.381, 5.532, 13.617], [-12.722, 5.364, 13.96], [-4.135, 5.527, 13.842], [-6.228, 1.47, 13.952], [-10.591, 1.348, 14.011], [-1.951, 1.387, 13.975], [-14.932, 3.422, 15.205], [-8.406, 3.922, 16.138], [-3.751, 4.022, 16.264], [-10.724, 2.294, 16.714], [-1.068, 2.772, 16.366], [-6.034, 2.251, 16.682], [-13.43, 2.976, 17.751], [-13.847, 5.957, 17.186], [-16.85, 5.764, 17.356], [-6.366, 5.489, 18.049], [-9.649, 5.834, 18.176], [-3.462, 6.547, 17.891], [-1.033, 2.463, 19.34], [-4.301, 2.755, 20.246], [-9.21, 3.071, 19.77], [-11.975, 2.538, 20.917], [-14.926, 2.872, 20.556], [-15.27, 5.816, 20.04], [-1.622, 5.389, 20.058], [-4.739, 5.685, 20.753], [-7.962, 6.311, 20.534], [-12.178, 5.432, 19.664]]}}, {"contact_face": "(110)", "contact_strains_percent": [5.9, -0.1], "area_angstrom2": 98.1, "formula": "Al24As52In25Sn56", "electron_barrier_eV": 0.63, "hole_barrier_eV": 0.73, "interface_energy_J_per_m2": 0.46, "k_mesh": [4, 2, 1], "largest_force_eV_per_angstrom": 0.064, "relaxation_settled": true, "thickest_mixed_layer_angstrom": 0.0, "contact_atoms": 56, "contact_atoms_over_3.6_angstrom_from_the_semiconductors": 42, "structure_from_the_learned_potential": {"lattice_angstrom": [[-8.311, 0.0, 0.0], [-4.156, -11.803, 0.0], [2.764, 6.141, 43.735]], "species": ["Sn", "Sn", "Sn", "Sn", "Sn", "Sn", "Sn", "Sn", "Sn", "Sn", "Sn", "Sn", "Sn", "Sn", "As", "As", "As", "In", "As", "In", "As", "Al", "As", "Al", "As", "Al", "Al", "As", "As", "As", "As", "As", "In", "In", "In", "In", "Al", "Al", "Al", "Al", "As", "As", "As", "As", "As", "As", "As", "As", "In", "In", "In", "In", "Al", "As", "Al", "As", "Al", "As", "Al", "As", "As", "As", "As", "As", "In", "In", "In", "In", "Al", "As", "Al", "As", "Al", "As", "Al", "As", "As", "As", "As", "As", "In", "In", "In", "In", "Al", "As", "Al", "As", "Al", "As", "Al", "As", "As", "As", "As", "As", "In", "In", "In", "In", "Al", "Al", "Al", "Al", "As", "As", "As", "As", "As", "As", "As", "As", "In", "In", "In", "Sn", "Sn", "Sn", "Sn", "Sn", "Sn", "Sn", "Sn", "Sn", "Sn", "Sn", "Sn", "Sn", "Sn", "Sn", "Sn", "Sn", "Sn", "Sn", "Sn", "Sn", "Sn", "Sn", "Sn", "Sn", "Sn", "Sn", "Sn", "Sn", "Sn", "Sn", "Sn", "Sn", "Sn", "Sn", "Sn", "Sn", "Sn", "Sn", "Sn", "Sn", "Sn"], "cartesian_positions_angstrom": [[-4.13, -1.154, -17.992], [-3.979, -7.826, -17.921], [-8.072, -2.693, -17.905], [-8.218, -8.884, -17.99], [-4.108, -4.05, -17.604], [-8.333, -5.883, -17.838], [-4.479, -10.681, -17.626], [-6.66, -9.95, -15.858], [-7.407, -0.7, -15.81], [-4.912, -6.167, -15.715], [-4.602, -0.047, -15.365], [-7.618, -5.286, -15.099], [-10.3, -8.971, -14.059], [-2.016, -3.325, -14.0], [-4.006, -7.237, -13.417], [-8.434, -1.428, -13.435], [-8.338, -7.206, -13.346], [-6.188, -8.725, -13.366], [-4.142, -1.706, -13.37], [-6.41, -3.143, -13.415], [-10.353, -10.389, -11.66], [-4.188, -0.068, -11.45], [-2.052, -4.453, -11.502], [-8.275, 0.049, -11.449], [-6.253, -10.504, -11.45], [-4.085, -5.867, -11.36], [-8.373, -5.909, -11.273], [-6.24, -4.654, -11.311], [-8.277, -1.306, -9.369], [-4.129, -7.287, -9.347], [-4.168, -1.323, -9.331], [-8.338, -7.301, -9.275], [-10.389, -8.923, -9.43], [-2.064, -2.884, -9.39], [-6.235, -8.87, -9.363], [-6.227, -2.941, -9.311], [-4.139, -5.911, -7.276], [-8.306, 0.002, -7.266], [-8.327, -5.896, -7.249], [-4.156, 0.014, -7.254], [-2.078, -4.524, -7.314], [-10.391, -10.455, -7.292], [-6.226, -10.458, -7.273], [-6.23, -4.572, -7.263], [-8.311, -7.249, -5.194], [-4.156, -7.249, -5.194], [-4.156, -1.348, -5.194], [-8.311, -1.348, -5.194], [-10.389, -8.852, -5.194], [-6.233, -8.852, -5.194], [-6.233, -2.951, -5.194], [-2.078, -2.951, -5.194], [-8.311, -5.901, -3.117], [-10.389, -10.455, -3.117], [-4.156, -5.901, -3.117], [-6.233, -10.455, -3.117], [-4.156, 0.0, -3.117], [-6.233, -4.554, -3.117], [0.0, 0.0, -3.117], [-2.078, -4.554, -3.117], [-8.311, -7.249, -1.039], [-4.156, -7.249, -1.039], [-4.156, -1.348, -1.039], [-8.311, -1.348, -1.039], [-10.389, -8.852, -1.039], [-6.233, -8.852, -1.039], [-6.233, -2.951, -1.039], [-2.078, -2.951, -1.039], [-8.311, -5.901, 1.039], [-10.389, -10.455, 1.039], [-4.156, -5.901, 1.039], [-6.233, -10.455, 1.039], [-4.156, 0.0, 1.039], [-6.233, -4.554, 1.039], [0.0, 0.0, 1.039], [-2.078, -4.554, 1.039], [-8.311, -7.249, 3.117], [-4.156, -7.249, 3.117], [-4.156, -1.348, 3.117], [-8.311, -1.348, 3.117], [-10.389, -8.852, 3.117], [-6.233, -8.852, 3.117], [-6.233, -2.951, 3.117], [-2.078, -2.951, 3.117], [-8.311, -5.901, 5.194], [-10.389, -10.455, 5.194], [-4.156, -5.901, 5.194], [-6.233, -10.455, 5.194], [-4.156, 0.0, 5.194], [-6.233, -4.554, 5.194], [0.0, 0.0, 5.194], [-2.078, -4.554, 5.194], [-4.14, -1.376, 7.248], [-8.312, -7.258, 7.256], [-8.3, -1.368, 7.246], [-4.187, -7.222, 7.312], [-6.246, -8.857, 7.269], [-10.417, -8.826, 7.266], [-2.058, -2.98, 7.289], [-6.224, -2.966, 7.292], [-4.219, -0.008, 9.286], [-8.365, 0.013, 9.273], [-8.22, -5.967, 9.348], [-4.138, -5.869, 9.41], [-2.009, -4.628, 9.358], [-10.426, -10.452, 9.342], [-6.285, -10.458, 9.357], [-6.24, -4.489, 9.455], [-4.386, -1.56, 11.234], [-4.044, -7.18, 11.517], [-8.12, -7.318, 11.433], [-8.473, -1.231, 11.385], [-10.299, -8.846, 11.417], [-2.165, -2.955, 11.346], [-6.005, -8.935, 11.527], [-6.501, -3.118, 11.788], [-5.448, -11.241, 13.17], [-7.709, -5.51, 13.455], [-3.968, -0.388, 13.563], [-2.839, -6.85, 13.995], [-10.14, -10.221, 13.963], [-1.856, -3.985, 13.935], [-3.926, -11.49, 15.582], [-4.145, -4.784, 15.858], [-8.472, -2.703, 15.978], [-4.377, -8.312, 16.15], [-8.266, -6.734, 16.069], [-8.431, -9.636, 16.212], [-4.302, -1.784, 16.083], [-5.978, 0.044, 17.866], [-5.991, -10.436, 17.759], [-10.442, -8.382, 18.054], [-6.275, -3.515, 17.861], [-2.065, -1.665, 17.957], [-6.123, -6.646, 18.003], [-1.885, -5.16, 17.735], [-7.963, -1.421, 19.82], [-3.902, 0.442, 20.022], [-3.997, -9.764, 20.063], [-8.256, -4.646, 20.013], [-3.971, -3.077, 19.929], [-8.048, -8.222, 19.935], [-3.864, -6.337, 19.95], [-5.711, -1.505, 21.88], [-1.534, -0.011, 21.826], [-10.014, -10.092, 22.06], [-5.9, -5.075, 21.89], [-1.803, -3.235, 21.994], [-5.83, -8.209, 22.043], [-9.843, -6.656, 21.892], [-7.61, -3.162, 23.8], [-3.502, -1.254, 24.026], [0.33, 0.534, 24.26], [-7.93, -6.205, 24.173], [-3.749, -4.75, 23.986], [-7.631, -9.954, 24.074], [-3.419, -8.008, 23.937]]}, "structure_relaxed_in_r2scan": {"lattice_angstrom": [[-8.311, 0.0, 0.0], [-4.156, -11.803, 0.0], [2.795, 6.13, 43.784]], "species": ["Sn", "Sn", "Sn", "Sn", "Sn", "Sn", "Sn", "Sn", "Sn", "Sn", "Sn", "Sn", "Sn", "Sn", "As", "As", "As", "In", "As", "In", "As", "Al", "As", "Al", "As", "Al", "Al", "As", "As", "As", "As", "As", "In", "In", "In", "In", "Al", "Al", "Al", "Al", "As", "As", "As", "As", "As", "As", "As", "As", "In", "In", "In", "In", "Al", "As", "Al", "As", "Al", "As", "Al", "As", "As", "As", "As", "As", "In", "In", "In", "In", "Al", "As", "Al", "As", "Al", "As", "Al", "As", "As", "As", "As", "As", "In", "In", "In", "In", "Al", "As", "Al", "As", "Al", "As", "Al", "As", "As", "As", "As", "As", "In", "In", "In", "In", "Al", "Al", "Al", "Al", "As", "As", "As", "As", "As", "As", "As", "As", "In", "In", "In", "Sn", "Sn", "Sn", "Sn", "Sn", "Sn", "Sn", "Sn", "Sn", "Sn", "Sn", "Sn", "Sn", "Sn", "Sn", "Sn", "Sn", "Sn", "Sn", "Sn", "Sn", "Sn", "Sn", "Sn", "Sn", "Sn", "Sn", "Sn", "Sn", "Sn", "Sn", "Sn", "Sn", "Sn", "Sn", "Sn", "Sn", "Sn", "Sn", "Sn", "Sn", "Sn"], "cartesian_positions_angstrom": [[-4.129, -1.174, -18.032], [-3.907, -7.834, -17.983], [-8.006, -2.626, -17.984], [-8.269, -8.875, -17.999], [-4.12, -4.04, -17.614], [-8.422, -5.901, -17.835], [-4.553, -10.656, -17.587], [-6.707, -9.926, -15.843], [-7.399, -0.699, -15.825], [-4.879, -6.194, -15.758], [-4.575, -0.088, -15.393], [-7.577, -5.321, -15.113], [-10.314, -8.968, -14.067], [-2.012, -3.335, -13.984], [-4.001, -7.214, -13.424], [-8.436, -1.423, -13.45], [-8.346, -7.199, -13.341], [-6.183, -8.703, -13.374], [-4.148, -1.721, -13.364], [-6.424, -3.154, -13.429], [-10.346, -10.386, -11.652], [-4.184, -0.068, -11.46], [-2.053, -4.458, -11.479], [-8.263, 0.044, -11.454], [-6.243, -10.501, -11.462], [-4.09, -5.862, -11.356], [-8.37, -5.908, -11.273], [-6.24, -4.644, -11.301], [-8.276, -1.305, -9.364], [-4.132, -7.29, -9.342], [-4.166, -1.318, -9.329], [-8.335, -7.304, -9.269], [-10.386, -8.921, -9.437], [-2.065, -2.88, -9.394], [-6.236, -8.874, -9.378], [-6.223, -2.936, -9.318], [-4.138, -5.907, -7.277], [-8.302, 0.007, -7.268], [-8.324, -5.893, -7.251], [-4.156, 0.018, -7.257], [-2.076, -4.518, -7.311], [-10.39, -10.446, -7.29], [-6.225, -10.45, -7.274], [-6.229, -4.564, -7.261], [-8.311, -7.249, -5.194], [-4.156, -7.249, -5.194], [-4.156, -1.348, -5.194], [-8.311, -1.348, -5.194], [-10.389, -8.852, -5.194], [-6.233, -8.852, -5.194], [-6.233, -2.951, -5.194], [-2.078, -2.951, -5.194], [-8.311, -5.901, -3.117], [-10.389, -10.455, -3.117], [-4.156, -5.901, -3.117], [-6.233, -10.455, -3.117], [-4.156, 0.0, -3.117], [-6.233, -4.554, -3.117], [0.0, 0.0, -3.117], [-2.078, -4.554, -3.117], [-8.311, -7.249, -1.039], [-4.156, -7.249, -1.039], [-4.156, -1.348, -1.039], [-8.311, -1.348, -1.039], [-10.389, -8.852, -1.039], [-6.233, -8.852, -1.039], [-6.233, -2.951, -1.039], [-2.078, -2.951, -1.039], [-8.311, -5.901, 1.039], [-10.389, -10.455, 1.039], [-4.156, -5.901, 1.039], [-6.233, -10.455, 1.039], [-4.156, 0.0, 1.039], [-6.233, -4.554, 1.039], [0.0, 0.0, 1.039], [-2.078, -4.554, 1.039], [-8.311, -7.249, 3.117], [-4.156, -7.249, 3.117], [-4.156, -1.348, 3.117], [-8.311, -1.348, 3.117], [-10.389, -8.852, 3.117], [-6.233, -8.852, 3.117], [-6.233, -2.951, 3.117], [-2.078, -2.951, 3.117], [-8.311, -5.901, 5.194], [-10.389, -10.455, 5.194], [-4.156, -5.901, 5.194], [-6.233, -10.455, 5.194], [-4.156, 0.0, 5.194], [-6.233, -4.554, 5.194], [0.0, 0.0, 5.194], [-2.078, -4.554, 5.194], [-4.141, -1.377, 7.243], [-8.313, -7.257, 7.254], [-8.307, -1.372, 7.241], [-4.186, -7.218, 7.308], [-6.243, -8.853, 7.272], [-10.415, -8.824, 7.272], [-2.06, -2.986, 7.301], [-6.227, -2.965, 7.299], [-4.21, 0.005, 9.28], [-8.365, 0.008, 9.274], [-8.228, -5.971, 9.358], [-4.143, -5.867, 9.416], [-2.012, -4.623, 9.369], [-10.429, -10.453, 9.329], [-6.276, -10.444, 9.351], [-6.249, -4.492, 9.446], [-4.378, -1.565, 11.198], [-4.053, -7.156, 11.534], [-8.148, -7.345, 11.431], [-8.453, -1.223, 11.388], [-10.34, -8.861, 11.418], [-2.151, -2.936, 11.36], [-6.009, -8.936, 11.545], [-6.481, -3.121, 11.802], [-5.45, -11.244, 13.171], [-7.75, -5.551, 13.453], [-3.977, -0.377, 13.521], [-2.796, -6.846, 14.023], [-10.134, -10.221, 13.933], [-1.83, -3.927, 13.966], [-3.916, -11.451, 15.567], [-4.166, -4.754, 15.802], [-8.462, -2.652, 16.012], [-4.439, -8.351, 16.101], [-8.296, -6.785, 16.096], [-8.459, -9.677, 16.227], [-4.346, -1.771, 16.048], [-5.97, 0.067, 17.869], [-6.015, -10.421, 17.822], [-10.507, -8.36, 18.044], [-6.289, -3.6, 17.901], [-2.117, -1.618, 17.94], [-6.098, -6.684, 18.004], [-1.902, -5.138, 17.696], [-7.906, -1.451, 19.755], [-3.902, 0.458, 20.025], [-4.03, -9.746, 20.168], [-8.306, -4.618, 20.055], [-4.007, -3.106, 19.956], [-7.986, -8.312, 19.895], [-3.804, -6.313, 19.918], [-5.692, -1.532, 21.895], [-1.474, -0.12, 21.767], [-9.971, -10.094, 22.084], [-5.862, -5.088, 21.842], [-1.812, -3.203, 22.039], [-5.916, -8.12, 22.085], [-9.83, -6.729, 21.882], [-7.581, -3.22, 23.757], [-3.482, -1.264, 24.103], [0.327, 0.592, 24.218], [-7.898, -6.216, 24.136], [-3.716, -4.736, 23.993], [-7.634, -10.025, 24.119], [-3.385, -8.032, 23.972]]}}], "notes_on_the_results": {"notes": ["in cell 2 the two interfaces together are rich in the semiconductor's anions, as the search could choose among a face's endings and add atoms; a real contact with fewer to draw on could have another barrier", "in 2 of its 4 cells the two crystals have mixed, so the interface isn't abrupt: the barrier there is that of the mixed layer found, and not of the contact's own crystal and face, and the interface energy includes the heat of that reaction, as far as this thin cell and short search let it go", "the search could add or remove atoms at the chemical potentials given, as if from a reservoir, and the interface energy includes what that gained; had the two crystals been their only source, with pure elements left over or the alloy's proportions shifted, the same cells would give 0.52 J/m², or less if those elements reacted in turn", "in cells 1 and 3 the thin contact has sheared, changed its structure or lost its order, as most atoms in its middle have left its crystal's sites, and the interface energy includes what that gained"]}, "run_times": ["structure search with the learned potential PET-MAD, 6 runs (114 to 167 atoms): 325 to 790 s each on 16 vCPUs (AMD EPYC, Intel Xeon).", "r²SCAN relaxation in our DFT code, 4 runs (114 to 157 atoms): 301 to 637 s each on 16 vCPUs (AMD EPYC, Intel Xeon).", "r²SCAN single point in our DFT code (114 atoms): 323 s on 16 vCPUs (AMD EPYC).", "r²SCAN single point in our DFT code (114 atoms): 121 s on 16 vCPUs (AMD EPYC).", "r²SCAN single point in our DFT code, 2 runs (153 to 157 atoms): 89 to 109 s each on 60 vCPUs (Intel Xeon)."]}